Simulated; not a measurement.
{"formula": "TiZn2", "space_group": "P6_3/mmc", "property": "relaxed structure and formation energy", "method": {"name": "r²SCAN", "program": "dft", "known_error": "On alloys and other crystals with few anions or none in our tests, it missed measured formation enthalpies by 0.05 eV per atom and volumes by 1.5% on average."}, "notes": ["A learned potential took the relaxation's first steps, and DFT finished it. No distortion of lower symmetry was looked for, except any that an order of spins or orbitals brings, so the crystal may be unstable against one.", "The hull is built from a list of measured and predicted phases of these elements, in the same method. Most of those were relaxed by a learned potential and then loosely by DFT, which in a few left the potential's cell as it was.", "In our tests the cohesive energies of 22 transition metals missed by 0.4 eV per atom on average, and a compound carries its elements' errors in proportion.", "The states at the Fermi level are averaged over about 0.1 eV.", "A label such as Zn1 counts that element's sites, in the structure's order.", "The formation energy is relative to ω-Ti (lower in r²SCAN than its usual form) and hcp Zn.", "The relaxed crystal is itself among the listed phases, one from the Materials Project.", "r²SCAN can give a metal moments that are too large, or that the real one lacks, and can choose the wrong order."], "caution": "Some of these results are doubtful; see the notes after them.", "values": {"formation_energy_eV_per_atom": -0.29, "energy_above_hull_meV_per_atom": 0, "cohesive_energy_eV_per_atom": 2.83, "band_gap_eV": 0.0, "states_at_fermi_level_per_eV_per_atom": 0.47, "unenhanced_sommerfeld_coefficient_mJ_per_K2_per_mol_of_atoms": 1.12, "density_g_per_cm3": 6.7, "volume_Å3_per_atom": 14.75, "magnetic_order": "ferromagnetic", "kind_of_order_is_decided_in_this_method": true, "net_moment_μB_per_formula_unit": 1.38, "dimensions_of_bonding": 3, "is_polar": false, "nearest_neighbours_Å": {"Zn–Zn": 2.44, "Ti–Zn": 2.92}, "neighbours": {"Ti": "12 Zn (9 at 2.92 and 3 at 2.95 Å) and 4 Ti (1 at 2.99 and 3 at 3.09 Å)", "Zn1": "6 Zn at 2.52 Å and 6 Ti at 2.95 Å [icosahedron]", "Zn2": "6 Zn (2 at 2.44, 2 at 2.52 and 2 at 2.58 Å) and 6 Ti at 2.92 Å [icosahedron]"}, "lowest_mixture_of_other_formulas": [{"formula": "Ti2Zn3", "space_group": "I4/mmm", "share_of_atoms": 0.556, "formation_energy_eV_per_atom": -0.247, "structure_is_from": "Alexandria"}, {"formula": "TiZn3", "space_group": "Pm-3m", "share_of_atoms": 0.444, "formation_energy_eV_per_atom": -0.225, "structure_is_from": "the Materials Project"}], "energy_above_that_mixture_meV_per_atom": -53}, "measured": ["Measured at an unlisted temperature: a = 5.064 Å and c = 8.210 Å (Transactions of the American Institute of Mining, Metallurgical and Petroleum Engineers 200, 219, 1954; COD 1527930). The relaxed volume is 2.9% smaller. In the measured cell, the relaxed fractional coordinates put every atom within 0.04 Å of its measured place.", "Measured: volume 15.19 Å³/atom (diffraction)."], "structure": {"cell": {"a": 5.021, "c": 8.109}, "sites": [["Ti", "4f", "1/3", "2/3", 0.0653], ["Zn", "2a", 0, 0, 0], ["Zn", "6h", 0.8287, 0.6574, 0.25]], "relaxed_in": "r²SCAN", "before_relaxation": {"source": "a measured one from the Crystallography Open Database", "space_group": "P6_3/mmc", "cell": {"a": 5.064, "c": 8.21}, "sites": [["Ti", "4f", "1/3", "2/3", 0.063], ["Zn", "2a", 0, 0, 0], ["Zn", "6h", 0.833, 0.666, 0.25]]}}, "notes_on_the_results": {"notes": ["Another structure of this formula, one built by analogy with a form of HfZn₂, in space group Fd-3m, lies 4 meV per atom above the crystal, which counts as a tie, and has nearly the same volume."]}, "run_times": {"relaxation_and_ground_state": ["r²SCAN single point, 6 runs (12 atoms): from 4 s (320 k-points, light settings) to 82 s (320 k-points, spin-polarised, light settings) on 4 vCPUs (AMD EPYC), summing to 3.0 min.", "r²SCAN single point, 7 runs (spin-polarised): from 13 s (24 atoms, 160 k-points, light settings) to 46 s (48 atoms, 80 k-points, light settings) on 16 vCPUs (AMD EPYC), summing to 2.8 min.", "r²SCAN relaxation, 3 runs (spin-polarised): from 20 s to 1.7 min (both of those: 12 atoms, 320 k-points, 5 steps) on 16 vCPUs, summing to 3.2 min.", "r²SCAN single point with band energies (12 atoms, 600 k-points, bands at 125 k-points, spin-polarised): 16 s on 16 vCPUs (AMD EPYC).", "Together these used 1.9 vCPU-hours."]}}